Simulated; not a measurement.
{"formula": "K5Hf2F13", "space_group": "C2/m", "property": "lattice thermal conductivity", "of": {"temperature_K": 600}, "method": {"name": "the phonons' Boltzmann equation with three-phonon, four-phonon and isotope scattering, and wave-like tunnelling between branches, on forces from r²SCAN", "program": "The DFT code, phono3py 4.13 and FourPhonon 1.3, with our own scripts for the force constants", "known_error": "In our tests near 300 K, some in PBEsol, crystals that were too anharmonic for this method or had imaginary modes came out at 0.3 to 4 times the measured value."}, "notes": ["The crystal is taken as perfectly ordered, and any mixing of its elements on one kind of site, as in a solid solution, would usually lower the conductivity, and greatly if their masses differ widely.", "An element's sites are numbered in the order in which the structure lists them.", "Wavevectors q are in the reciprocal axes of the conventional cell.", "The values leave out spin–orbit coupling.", "The remaining notes are on the crystal's structure and ground state.", "The gap of a halide in r²SCAN is typically 25 to 35% too narrow, by our tests."], "caution": "Some of these results are doubtful; see the notes after them.", "values": {"conductivity_W_per_m_K": null}, "structure": {"cell": {"a": 12.491, "b": 6.077, "c": 8.946, "beta": 97.6}, "sites": [["K", "2a", 0, 0, 0], ["K", "4i", 0.1553, 0, 0.4281], ["K", "4i", 0.2786, 0, 0.8421], ["Hf", "4i", 0.4268, 0, 0.2644], ["F", "2d", 0, 0.5, 0.5], ["F", "8j", 0.0505, 0.2834, 0.2532], ["F", "8j", 0.1322, 0.2968, 0.9106], ["F", "8j", 0.1713, 0.285, 0.6409]], "relaxed_in": "r²SCAN", "starting_structure": "a guess, made by putting other elements into another crystal's structure, and relaxing or resizing it with learned potentials"}, "ground_state": {"method": "r²SCAN", "program": "dft", "energy_above_hull_meV_per_atom": 1, "magnetic_order": "none"}, "notes_on_the_results": {"notes": ["The conductivity isn't settled, since at 600 K the calculated widths of its phonons are on average 16.6% of their frequencies, counting none as over 100%, and we trust this perturbation theory only up to 8%. Without four-phonon scattering, whose calculated rates are unsure once they are so high, the mean width would be 10.6%. The fitted force constants give no imaginary phonon.", "The solution itself came to 0.69 W/(m K), as a mean over directions. That and the figures below may be far off, and count as no values. In our tests, crystals that were too anharmonic mostly came out at 0.4 to 0.9 times their measured conductivities, but CuI at 4 times. The force constants were fitted to the forces in 70 randomly displaced supercells, with Born charges found by perturbation theory with r²SCAN.", "By direction, the solution came to 0.59 W/(m K) along a, 0.70 along b and 0.76 along c, and its principal values are 0.56, 0.70 and 0.81. The lowest lies 20° from a.", "The heat capacity is 2.38 MJ/(m³ K). In displacements as large as classical thermal motion's, the cubic forces are 29% of the harmonic ones. The strongest bonds set that figure, which says little of a loosely held atom. Over all the modes, most of which carry little heat, the phonons' widths are on average 16.6% of their frequencies, and would be 10.6% without four-phonon scattering. Four-phonon collisions make 26% of the scattering of those that carry the heat.", "Half of the heat is carried by phonons below 35 cm⁻¹, and nine tenths below 218, in a spectrum that reaches 558 and whose widest gap runs from 396 to 428. Half is carried by free paths of over 4.5 nm, in modes that hold 0.58% of the heat capacity. Half is carried by phonons that are faster than 1.9 km/s, and half by those that live longer than 2.0 ps. These medians follow whichever modes still carry the heat, so more scattering can raise them.", "By frequency, in steps of 50 cm⁻¹ from zero, the shares of the heat are 69, 14, 4, 2, 1, 2, 1, 1 and 1%, with 5% above 450. By branch, counted from the lowest at each wavevector, the first 6 carry 26, 21, 26, 3, 3 and 2%, and the other 54 together 20%.", "These are the 8 modes with the largest shares of the heat on this mesh of 270 wavevectors, each with its number of equivalent wavevectors, its frequency, speed and lifetime, and their joint share: branch 3 at q = (0, 0, 1/5), ×2, 30 cm⁻¹, 4.0 km/s, 5.3 ps, 5.1%; branch 3 at q = (1/3, 0, 0), ×2, 33 cm⁻¹, 3.5 km/s, 4.9 ps, 4.4%; branch 1 at q = (0, 0, 1/5), ×2, 15 cm⁻¹, 2.1 km/s, 14 ps, 3.6%; branch 1 at q = (0, 1/9, 1/5), ×4, 18 cm⁻¹, 1.9 km/s, 9.6 ps, 3.3%; branch 3 at q = (0, 1/9, 0), ×2, 25 cm⁻¹, 3.7 km/s, 4.4 ps, 2.7%; branch 2 at q = (1/3, 0, 0), ×2, 19 cm⁻¹, 2.3 km/s, 6.6 ps, 2.5%; branch 3 at q = (1/3, 1/9, 0), ×4, 40 cm⁻¹, 3.2 km/s, 2.1 ps, 2.5%; branch 2 at q = (0, 1/9, 1/5), ×4, 21 cm⁻¹, 2.0 km/s, 5.3 ps, 2.1%. The modes nearest Γ also stand for the longer waves that the mesh misses, so their shares, and those of the lowest frequencies, depend on the mesh. The four-phonon rates are sampled at random, so the lifetime and share of a mode that is scattered mostly that way can be far off.", "It would be 17% higher without four-phonon scattering, the same with one isotope of each element, and the same by relaxation times, which treat every collision as resisting the flow. Tunnelling between modes gives 60% of it, or 0.41 W/(m K), which is left out of the shares of the heat above. Our own correction for the longest sound waves, which phono3py's mesh samples poorly, gives 7% of the conductivity. In grains of 100 nm, whose walls scatter every phonon, it is 0.67 W/(m K), or 97% as much. That includes 0.41 W/(m K) of tunnelling, which was calculated again with the walls' scattering added to the modes' widths. Of the heat in those grains, tunnelling aside, half is carried below 38 cm⁻¹ and nine tenths below 246, and the lowest three branches carry 70%. With tunnelling, the conductivity within such a grain is 0.57 W/(m K) along a, 0.69 along b and 0.73 along c. Tunnelling isn't calculated again for the mean values without four-phonon scattering and with one isotope of each element, but is held at 0.41 W/(m K).", "By the fitted force constants, the lowest optical mode at Γ is 57 cm⁻¹, with 74% of its kinetic energy on F (29% on F1 and 28% on F4) and 23% on K (23% on K2); and the lowest mode of the waves that double the cell, at q = (0, 0, 1/2), is 33 cm⁻¹, moving the atoms mostly along a, with 37% of its kinetic energy on Hf, 32% on K (15% on K3 and 10% on K1) and 31% on F (16% on F3). Under 40 cm⁻¹ the fit can be off by tens of cm⁻¹, and can hide a weak instability. A mode can be low because its atoms are heavy, so these shares needn't show which atom is held most loosely.", "At 600 K its phonons are strongly damped. Heat then also shifts their frequencies, which is left out, and can change the value by a third or more.", "A separate calculation of its harmonic spectrum, by frozen waves, found no imaginary mode at its own wavevectors."]}, "run_times": {"this_property": ["Drawing of randomly displaced supercells: 2 s on 4 vCPUs (Intel Xeon).", "r²SCAN single point, 60 runs: from 7 s (100 atoms, 2 k-points) to 65 s (100 atoms, 6 k-points) on 16 vCPUs, summing to 21 min.", "r²SCAN single point, 14 runs: from 27 s (60 atoms, 4 k-points) to 38 s (80 atoms, 2 k-points) on 4 vCPUs (Intel Xeon), summing to 7.5 min.", "r²SCAN DFPT permittivity and Born charges with their ground state (20 atoms, 30 k-points, further k-points of its own for the field's response): 15 s on 16 vCPUs (Intel Xeon).", "phono3py and FourPhonon, phonon Boltzmann transport with three-phonon scattering and randomly sampled four-phonon processes, after a fit of force constants to given forces (20 atoms, 270 three-phonon q-points): 5.1 min on 16 vCPUs (AMD EPYC).", "Together these used 7.5 vCPU-hours."]}}